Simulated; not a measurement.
{"property": "capture of carriers at a defect's level", "host": "α-Al₂O₃", "formula": "Al2O3", "space_group": "R-3c", "defect": "C on a site of Al next to Cl on a site of O", "symbol": "C_Al–Cl_O", "level": "(+3/+2)", "series": ["Capture at the levels of C_Al–Cl_O in α-Al₂O₃", "Capture at the (+3/+2) level of C_Al in α-Al₂O₃, alone and with a neighbouring defect", "Capture at the (+3/+2) level of Cl_O in α-Al₂O₃, alone and with a neighbouring defect"], "method": "Every value is calculated by DFT, and not measured, in our plane-wave PAW DFT code. Each is under its method's name: the screened hybrid HSE06; DD-r²SCAN, which is r²SCAN with a share of 1/ε∞ = 0.322 of unscreened exact exchange; the middle-range hybrid HISS; or plain r²SCAN, whose gap is too narrow. The cell has 190 sites, on r²SCAN's lattice, with one mean-value k-point and smooth cutoffs centred on 510 eV (HSE06 and HISS) and 540 eV (DD-r²SCAN and r²SCAN). Each charge's start came from a search of many sites, shapes and spins in r²SCAN and HSE06, on an earlier build. HSE06 relaxed those starts. To find two states that a downhill path joins, one charge's structure is then given the other charge and relaxed. Each method relaxed both states at those spins, and followed each along the line through the minima, with closed shells kept unpolarised. Lower electronic states were searched for at both minima's structures, and not at the other points. The points take a looser SCF tolerance than the default, which moved a test's energy by under 0.2 meV. Where the carrier leaves its orbital on the defect, the difference of the two curves is extended as a straight line. Levels have Kumagai and Oba's correction (Phys. Rev. B 89, 195205), and count from that method's own band edges. The ions beyond the cell are added, as a second vibration that a point charge displaces, to the relaxation energies, Huang–Rhys factors, light, barriers and cross-sections. Cross-sections follow Alkauskas, Yan and Van de Walle (Phys. Rev. B 90, 075202), on each method's anharmonic curves. All take HSE06's electron–phonon coupling with the bands within 26 meV of the edge, uncorrected for the cell's charge, and a point charge's Sommerfeld factor at HSE06's harmonic mean mass. That analysis is by our own code. There is no spin–orbit coupling, dispersion term, vibrational entropy or narrowing of the gap by vibrations.", "lab_check": {"result": "This kind missed most of the marks that were set before it was compared with measurements. Only its levels passed. The figures are HSE06's, mostly for Si, Ge and GaN, and no gate oxide or silicon nitride was checked.", "levels": "Passed in HSE06 and DD-r²SCAN, and missed in the other two. 55 of 57 were found, and missed by 0.13 eV on average (10% of the gap), and by up to 0.67. DD-r²SCAN's missed by 0.13, HISS's by 0.18 and r²SCAN's by 0.28. Differences within a host missed by 0.14 eV, which is 90% of their mean size, though those over 0.2 eV had the right sign in 93% of pairs. The only three in oxides (Ga₂O₃ and ZnO) were all about 0.4 eV too shallow (34 to 71% of their depth). HSE06's gaps of GaN and AlN are 8% too narrow, and the other hybrids' 5 to 16% too wide. Oxides' gaps may be further off.", "relaxation_energies": "Missed. 20 were too large by 0.17 eV on average (53% of the measured mean), as an offset and not a factor, and the other hybrids' were larger still. In GaN about 0.07 eV of that comes from how the measured ones are defined. Changes within a host were good to 28%, and those over 0.1 eV had the right sign in 96% of pairs. Ten phonon energies were 37% too low, largely as they leave out the ions beyond the cell.", "light": "Missed. All 16 energies were too low, by 0.45 eV on average (17%; DD-r²SCAN's missed by 12% and HISS's by 11%) and by up to 1.3 in ZnO, though changes over 0.2 eV within a host all had the right sign. Ten widths in GaN were within 11% on average, but their order was unreliable.", "cross_sections": "Missed badly. 30 of 44 got a value. The 16 that release under three times their relaxation energy were off by a median factor of 10, and by up to 10⁵. The other 14 were off by a median factor of about 6,000, and by up to 10¹⁰ or more, nearly all too low, as were all 7 at attractive centres.", "barriers": "Missed. The cross-sections' own had a value for only 11, which missed by 0.02 eV on average, or as much as their size. Of the 16 classical barriers on the curves, 8 were under 0.1 eV, and the rest were 0.12 to 2.3 eV. So a high barrier or a small cross-section here doesn't show that the real capture is slow."}, "known_error": "A random sample, of 69 levels of 25 defects, was repeated in HSE06 in a cell about twice as large, at one k-point. In gaps over 2 eV the levels moved by 0.3% of the gap on average, the relaxation energies by 1.5% of their mean and the barriers by 5% of theirs. In narrower gaps those were 1.3%, 7% and 27%, the last mostly in a few cases. Cross-sections typically moved under twofold, but at worst by over 10⁵ (in Ge). By the later, fuller set of those repeats, about one in nine distances between the minima, and one in seven Huang–Rhys factors, moved by 10% or more. Searching 26 crossings in all coordinates changed their barriers by about 20% of their mean, and lowered 5 by over 0.1 eV. In a small cell, VASP's HSE06 repeated 172 sums of the two relaxation energies to 0.3% of their mean in the wider gaps, and to 0.5% in the narrower. In one more it ended in another electronic state, and was 55% higher. A barrier that rests on an extended curve is rough. Searching 61 defects again, with three times the random moves, found a lower state at 7 of their 183 stable charges (4%).", "definitions": "Q is the mass-weighted distance along the straight line from the higher charge's minimum (x = 0) to the lower's (x = 1). A charge's relaxation energy is its energy at the other's structure above its own minimum. Its phonon energy is from the cell's curvature along Q about that minimum, and its Huang–Rhys factor counts the phonons in its relaxation. A barrier on the curves is the least classical energy at which the two states meet, with the carrier at its band's edge. Tunnelling or a crossing off the line can make a real activation energy far lower, and a repulsive centre's field adds to it. Marcus's is (released − λ)²/4λ, for the mean relaxation energy λ, where the two are within twofold. A capture is inverted if it releases more than the final charge's relaxation energy. Light's energies are vertical ones, between the level and that band's edge. They're given where they lie in the gap and both charges keep the carrier on the defect, and don't show that it glows. A width is at half height, for a Gaussian. It takes one vibration along the line for all those in the cell, and so is narrower than they would give wherever soft and stiff ones both take part. A cross-section is for direct capture by many phonons alone, into one final structure, and is the coefficient over √(3kT/m), with the density-of-states mass. It leaves out capture through excited or hydrogen-like states, other vibrations, Auger capture and light, so a real one can be far larger. The carrier is taken to be in its band, though many oxides trap holes by themselves. A host's atom between the sites, with an empty site beside it, has sometimes just swung aside by about 1 Å, with its bonds whole. A small v is a vacancy.", "notes_with_values_in_HSE06_unless_they_name_another_method": ["Some of these results are doubtful; see the notes after them."], "band_gap_eV": {"HSE06": 8.11, "DD-r²SCAN": 10.15, "HISS": 9.45, "r²SCAN": 7.15}, "level_above_valence_band_eV": {"HSE06": 0.66, "DD-r²SCAN": 1.74, "HISS": 1.19, "r²SCAN": 0.01}, "distance_between_the_minima_u½Å": {"HSE06": 1.39, "DD-r²SCAN": 1.47, "HISS": 1.47, "r²SCAN": 1.22}, "longest_move_of_an_atom_Å": {"HSE06": 0.14, "DD-r²SCAN": 0.16, "HISS": 0.16, "r²SCAN": 0.12}, "part_of_each_relaxation_energy_from_ions_beyond_the_cell_eV": 0.39, "states": [{"charge": 3, "net_spin_μB": 1, "structure_in_HSE06": "One C lies between the sites, with 3 O at 1.28 to 1.29 Å. One Cl lies 0.38 Å from a 4-fold site of O, with 3 Al at 2.16 to 2.32 Å, 1 C at 2.58 Å and 8 O at 2.60 to 2.78 Å. One Al lies between the sites, with 6 O at 1.81 to 2.02 Å. A 6-fold site of Al is empty, 1.36 Å from the C, 1.55 Å from the Cl and 4.25 Å from the Al. A 6-fold site of Al is empty, 1.29 Å from the C, 3.74 Å from the Cl and 1.60 Å from the Al. The two empty sites are 2.65 Å apart. Only an atom's twelve nearest neighbours are counted, and others may be as near as the last.", "relaxation_is_a_rough_one_from_an_extended_curve_in": "r²SCAN", "relaxation_energy_eV": {"HSE06": 1.14, "DD-r²SCAN": 1.5, "HISS": 1.49, "r²SCAN": 0.79}, "phonon_energy_meV": {"HSE06": 63, "DD-r²SCAN": 65, "HISS": 65, "r²SCAN": 54}, "Huang_Rhys_factor": {"HSE06": 16.0, "DD-r²SCAN": 21.0, "HISS": 20.0, "r²SCAN": 11.0}}, {"charge": 2, "net_spin_μB": 0, "structure_in_HSE06": "One C lies between the sites, with 3 O at 1.28 to 1.29 Å. One Cl lies 0.32 Å from a 4-fold site of O, with 3 Al at 2.15 to 2.28 Å, 1 C at 2.60 Å and 6 O at 2.62 to 2.72 Å. One Al lies between the sites, with 6 O at 1.81 to 2.02 Å. A 6-fold site of Al is empty, 1.36 Å from the C, 1.59 Å from the Cl and 4.25 Å from the Al. A 6-fold site of Al is empty, 1.29 Å from the C, 3.75 Å from the Cl and 1.60 Å from the Al. The two empty sites are 2.65 Å apart.", "relaxation_energy_eV": {"HSE06": 1.44, "DD-r²SCAN": 1.6, "HISS": 1.59, "r²SCAN": 1.23}, "phonon_energy_meV": {"HSE06": 69, "DD-r²SCAN": 71, "HISS": 71, "r²SCAN": 70}, "Huang_Rhys_factor": {"HSE06": 19.0, "DD-r²SCAN": 21.0, "HISS": 21.0, "r²SCAN": 16.0}}], "electron_capture": {"reaction": "C_Al–Cl_O(+3) + e⁻ → C_Al–Cl_O(+2)", "centre": "attractive", "energy_released_eV": {"HSE06": 7.45, "DD-r²SCAN": 8.41, "HISS": 8.25, "r²SCAN": 7.14}, "barrier_on_the_curves_eV": {"HSE06": "over 2.5", "DD-r²SCAN": "over 2.5", "HISS": "over 2.5", "r²SCAN": "over 2.5"}, "Marcus's_barrier_eV": {"HSE06": "over 2.5", "DD-r²SCAN": "over 2.5", "HISS": "over 2.5", "r²SCAN": "over 2.5"}, "emitted_light_eV": {"HSE06": 6.01, "DD-r²SCAN": 6.82, "HISS": 6.66, "r²SCAN": 5.91}, "its_width_at_0_K_eV": {"HSE06": 0.8, "DD-r²SCAN": 0.83, "HISS": 0.83, "r²SCAN": 0.79}, "absorbed_light_that_frees_the_carrier_eV": {"DD-r²SCAN": 9.91}, "doubts_on_the_cross_section": "In HSE06 the capture releases over three times its relaxation energy, where one vibration gives far too little, and other routes usually take over. An attractive centre often captures much faster through its hydrogen-like states.", "direct_multiphonon_cross_section_at_300_K_cm²": {"HSE06": "under 1e-24", "DD-r²SCAN": "under 1e-24", "HISS": "under 1e-24", "r²SCAN": "under 1e-24"}, "in_HSE06": {"coupling_eV_per_u½Å": 0.0021, "coupling_taken_at": "C_Al–Cl_O(+3)", "Sommerfeld_factor_at_300_K": 30.0}}, "hole_capture": {"reaction": "C_Al–Cl_O(+2) + h⁺ → C_Al–Cl_O(+3)", "centre": "repulsive", "energy_released_eV": {"HSE06": 0.66, "DD-r²SCAN": 1.74, "HISS": 1.19, "r²SCAN": 0.01}, "barrier_rests_on_an_extended_curve_in": "HSE06 and DD-r²SCAN", "barrier_on_the_curves_eV": {"HSE06": 0.08, "DD-r²SCAN": 0.01, "HISS": 0.02}, "Marcus's_barrier_eV": {"HSE06": 0.08, "DD-r²SCAN": 0.01, "HISS": 0.02, "r²SCAN": 0.25}, "emitted_light_eV": {"DD-r²SCAN": 0.24}, "absorbed_light_that_frees_the_carrier_eV": {"HSE06": 2.11, "DD-r²SCAN": 3.33, "HISS": 2.79, "r²SCAN": 1.24}, "doubts_on_the_cross_section": "A point charge overstates the repulsion of so heavy or weakly screened a carrier.", "direct_multiphonon_cross_section_at_300_K_cm²": {"HSE06": 6e-22, "DD-r²SCAN": 4.3e-21, "HISS": 3.2e-21, "r²SCAN": 2.2e-24}, "its_range_among_the_hybrids_in_decades": 0.9, "in_HSE06": {"coupling_eV_per_u½Å": 0.013, "coupling_taken_at": "C_Al–Cl_O(+3)", "Sommerfeld_factor_at_300_K": 5.9e-06, "coefficient_at_300_K_cm³_per_s": 4.8e-15, "cross_section_cm²": {"150 K": 1.4e-23, "450 K": 3.9e-21}, "its_activation_energy_near_300_K_eV": 0.13}}, "agreement_between_methods": {"the_level_lies": {"in the gap's lower half": "HSE06, DD-r²SCAN, HISS and r²SCAN"}, "the_lower_barrier_on_the_curves_is": {"the hole's": "HSE06, DD-r²SCAN, HISS and r²SCAN"}, "the_electron's_capture_is": {"inverted": "HSE06, DD-r²SCAN, HISS and r²SCAN"}, "the_hole's_capture_is": {"not inverted": "HSE06, HISS and r²SCAN", "inverted": "DD-r²SCAN"}, "range_of_λ_among_the_hybrids_as_percent_of_its_mean": 18}, "atoms_in_HSE06": {"orbital_that_takes_the_carrier": "By Löwdin's projections at x = 0.5 and one k-point, which can make like atoms differ, it has 67% on O11 (mostly p), 12% on O12 (mostly p) and 6% on Cl1 (mostly p), and 4% on the half of the atoms that is furthest from the defect.", "bonds_and_near_distances_that_change_most_Å_from_+3_to_+2": ["Al3–O15 1.898 → 2.016", "O11–Al3 1.879 → 1.766", "Al2–O11 1.927 → 1.814", "O12–Al5 1.911 → 1.818", "Al4–O11 1.942 → 1.850", "Al2–O13 1.814 → 1.888"], "columns": "atom | place at x = 0, in Å from the defect's middle | move to x = 1, in Å | moments at x = 0 and 1, in μB | Bader charges likewise", "nearest_atoms": ["C1 | 0.14 0.24 -0.12 | 0.01 -0.01 -0.01 | 0.00 0.00 | 2.39 2.40", "Cl1 | -0.53 -0.89 -2.34 | 0.00 -0.06 0.01 | 0.04 0.00 | -0.83 -0.86", "Al1 | 0.13 0.22 2.77 | 0.00 0.00 0.00 | 0.00 0.00 | 2.58 2.58", "O1 | 0.77 1.35 -0.17 | 0.01 -0.01 0.01 | 0.00 0.00 | -1.41 -1.41", "O2 | 0.78 -0.87 -0.07 | 0.01 -0.01 -0.01 | 0.00 0.00 | -1.40 -1.41", "O3 | -1.15 0.25 -0.09 | 0.01 -0.01 0.00 | 0.00 0.00 | -1.41 -1.41", "O4 | 1.81 0.13 2.09 | 0.00 0.00 0.00 | 0.00 0.00 | -1.72 -1.72", "O5 | -0.63 1.71 2.08 | 0.00 0.00 0.00 | 0.00 0.00 | -1.72 -1.72", "O6 | -0.78 -1.19 2.09 | 0.00 0.00 0.00 | 0.00 0.00 | -1.72 -1.72", "O7 | -1.38 0.28 4.09 | 0.00 0.00 0.00 | 0.00 0.00 | -1.74 -1.74", "O8 | 0.95 1.50 4.09 | 0.00 0.00 0.00 | 0.00 0.00 | -1.74 -1.74", "O9 | 0.83 -1.13 4.10 | 0.00 0.00 0.00 | 0.00 0.00 | -1.74 -1.74", "O10 | 1.95 0.35 -2.37 | 0.01 -0.01 0.00 | 0.00 0.00 | -1.69 -1.69", "O11 | -0.93 1.77 -2.37 | 0.00 -0.04 0.00 | 0.71 0.00 | -1.06 -1.69", "Al2 | -2.29 1.63 -1.02 | 0.07 0.03 -0.09 | 0.01 0.00 | 2.59 2.59", "Al3 | 0.20 3.03 -3.21 | -0.08 -0.08 0.08 | 0.01 0.00 | 2.59 2.59", "Al4 | -2.30 1.63 -3.74 | 0.05 0.03 0.07 | 0.01 0.00 | 2.59 2.59", "O12 | -2.95 2.87 -2.33 | -0.10 0.04 0.01 | 0.12 0.00 | -1.63 -1.72", "O13 | -3.87 1.48 -0.14 | 0.03 0.00 -0.01 | 0.00 0.00 | -1.72 -1.72", "O14 | 4.04 1.61 -2.32 | 0.00 0.00 0.00 | 0.00 0.00 | -1.72 -1.72", "O15 | 0.87 4.24 -4.50 | 0.00 -0.01 0.01 | 0.00 0.00 | -1.72 -1.72", "Al5 | -4.66 2.97 -3.18 | 0.00 0.01 0.01 | 0.01 0.00 | 2.59 2.59"]}, "curves_in_HSE06": {"columns": "x | Q in u½Å | the cell's energy in eV above its own minimum, of C_Al–Cl_O(+3) | of C_Al–Cl_O(+2). Brackets mark a point that the curve leaves out, as one charge's electrons are changing their state there or before it, and a dash one that wasn't obtained.", "points": ["-1.69 | -2.34 | 2.601 | 7.046", "-1.24 | -1.72 | 1.400 | 4.971", "-0.81 | -1.13 | 0.601 | 3.313", "-0.40 | -0.55 | 0.142 | 2.003", "0.00 | 0.00 | 0.000 | 1.047", "0.25 | 0.35 | 0.056 | 0.597", "0.50 | 0.69 | 0.221 | 0.269", "0.75 | 1.04 | 0.484 | 0.068", "1.00 | 1.39 | (0.744) | 0.000", "1.36 | 1.88 | (1.092) | 0.147", "1.72 | 2.39 | – | 0.609", "2.09 | 2.89 | – | 1.411", "2.46 | 3.41 | – | 2.613"]}, "host_crystal": {"primitive_cell_Å": ["-4.7596 0.0000 0.0000", "2.3798 -4.1219 0.0000", "-2.3798 1.3740 4.3321"], "supercell_matrix": [[-2, -3, -1], [0, 2, -1], [3, 0, -1]], "nearest_image_Å": 12.7, "means_over_directions_in_r²SCAN": {"optical_permittivity": 3.1, "static_permittivity": 10.1, "mean_longitudinal_optical_phonon_meV": 108}, "masses_of_one_band_and_valley_in_HSE06": {"electron": {"density_of_states": 0.38, "harmonic_mean": 0.38}, "hole": {"density_of_states": 2.1, "harmonic_mean": 0.9}}}, "notes_on_the_results": {"notes_with_values_in_HSE06_unless_they_name_another_method": ["In C_Al–Cl_O(+3), C has left its site.", "In C_Al–Cl_O(+2), C has left its site.", "In HSE06 the carrier changes its orbital on the defect between the minima. The curves keep to one orbital, so barriers beyond that change are less sure."]}, "run_times": ["HSE06 relaxation and search for lower electronic states in our DFT code, 3 runs (190 atoms): 20 to 28 s each on one H100.", "HSE06 in our DFT code: both charges' relaxations, the points of both curves, and the searches for lower electronic states (190 atoms): 163 s on one H100.", "HSE06 relaxation of the perfect supercell, and band edges in the primitive cell, in our DFT code (190 atoms): 22 s on one H200.", "HSE06 electron–phonon couplings with the band edges in our DFT code (190 atoms): 106 s on one H100.", "DD-r²SCAN in our DFT code: both charges' relaxations, the points of both curves, and the searches for lower electronic states (190 atoms): 200 s on one H100.", "DD-r²SCAN relaxation of the perfect supercell, and band edges in the primitive cell, in our DFT code (190 atoms): 14 s on one H200.", "HISS in our DFT code: both charges' relaxations, the points of both curves, and the searches for lower electronic states (190 atoms): 267 s on one H100.", "HISS relaxation of the perfect supercell, and band edges in the primitive cell, in our DFT code (190 atoms): 28 s on one H200.", "r²SCAN in our DFT code: both charges' relaxations, the points of both curves, and the searches for lower electronic states (190 atoms): 664 s on 32 vCPUs (AMD EPYC 9755).", "r²SCAN relaxation of the perfect supercell, and band edges in the primitive cell, in our DFT code (190 atoms): 12 s on 32 vCPUs (AMD EPYC)."]}